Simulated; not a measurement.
{"formula": "CsNa2Be6(BO3)5", "space_group": "C2", "property": "Raman spectrum", "method": {"name": "harmonic modes at Γ, from force constants, Born charges and Raman tensors by perturbation theory in r²SCAN, with Placzek's formula for a powder's areas at 532 nm and 300 K, off resonance", "program": "The DFT code, with our own scripts for the modes, their symmetries and their areas", "known_error": "In our tests on 40 insulators, half of 110 measured Raman lines were met within 1.4%, and nine in ten within 7%; the line of largest area was the one that is measured strongest in 8 of 10 crystals (whose spectra we took from memory), and no efficiency was set against a measured one."}, "notes": ["Strongest means of largest area. Widths aren't calculated, and a narrow line may stand taller.", "Only a few kinds of bond are examined in naming a mode's motion, so it may also stretch others.", "Polar modes are given at their transverse frequencies, with only the Raman area that is scattered within about 15 cm⁻¹ of those. Their longitudinal and oblique waves scatter at other frequencies, and are left out of the lines, the total and the shares.", "Stability away from Γ wasn't calculated.", "The remaining notes are on the crystal's structure and ground state.", "The gap in r²SCAN is typically 20 to 30% too narrow, by our tests."], "structure": {"cell": {"a": 13.872, "b": 4.418, "c": 10.848, "beta": 103.19}, "sites": [["Cs", "2a", 0, 0.0036, 0], ["Na", "4c", 0.1859, 0.4817, 0.5412], ["Be", "4c", 0.0125, 0.4754, 0.6346], ["Be", "4c", 0.1423, 0.975, 0.7017], ["Be", "4c", 0.2426, 0.4783, 0.0777], ["B", "2b", 0, 0.9692, 0.5], ["B", "4c", 0.1619, 0.4763, 0.8357], ["B", "4c", 0.1661, 0.4908, 0.2758], ["O", "2b", 0, 0.2784, 0.5], ["O", "4c", 0.0538, 0.8116, 0.6011], ["O", "4c", 0.0886, 0.4959, 0.3325], ["O", "4c", 0.1096, 0.3217, 0.7313], ["O", "4c", 0.1553, 0.4941, 0.1478], ["O", "4c", 0.1636, 0.7857, 0.8346], ["O", "4c", 0.2116, 0.3196, 0.9394], ["O", "4c", 0.2386, 0.9826, 0.6422]], "relaxed_in": "r²SCAN", "starting_structure": "a measured one from the Crystallography Open Database"}, "values": {"lines_allowed_by_symmetry": 84, "strongest_line_cm-1": 992, "strongest_line_percent_of_area": 32, "strongest_line_efficiency_1e-9_per_cm_per_sr": 8.6, "total_efficiency_1e-9_per_cm_per_sr": 27, "lines": [{"frequency_cm-1": 45, "symmetry": "B", "area_percent_of_strongest": null, "kinetic_energy_and_motion": "Cs 63%, O 26%"}, {"frequency_cm-1": 45, "symmetry": "A", "area_percent_of_strongest": null, "kinetic_energy_and_motion": "Cs 73%, O 16%"}, {"frequency_cm-1": 47, "symmetry": "B", "area_percent_of_strongest": null, "kinetic_energy_and_motion": "O 70%"}, {"frequency_cm-1": 65, "symmetry": "B", "area_percent_of_strongest": 3, "kinetic_energy_and_motion": "Cs 70%, O 20%"}, {"frequency_cm-1": 74, "symmetry": "A", "area_percent_of_strongest": 6, "kinetic_energy_and_motion": "O 71%"}, {"frequency_cm-1": 99, "symmetry": "B", "area_percent_of_strongest": 5, "kinetic_energy_and_motion": "O 82%"}, {"frequency_cm-1": 103, "symmetry": "A", "area_percent_of_strongest": 3, "kinetic_energy_and_motion": "O 79%; shifts BO₃ groups"}, {"frequency_cm-1": 115, "symmetry": "A", "area_percent_of_strongest": 4, "kinetic_energy_and_motion": "O 77%, Na 16%; turns BO₃ groups"}, {"frequency_cm-1": 145, "symmetry": "A", "area_percent_of_strongest": 1, "kinetic_energy_and_motion": "Na 56%, O 39%"}, {"frequency_cm-1": 158, "symmetry": "B", "area_percent_of_strongest": 9, "kinetic_energy_and_motion": "O 55%, Na 39%"}, {"frequency_cm-1": 164, "symmetry": "A", "area_percent_of_strongest": 4, "kinetic_energy_and_motion": "Na 81%"}, {"frequency_cm-1": 168, "symmetry": "B", "area_percent_of_strongest": 6, "kinetic_energy_and_motion": "Na 62%, O 33%"}, {"frequency_cm-1": 181, "symmetry": "B", "area_percent_of_strongest": 4, "kinetic_energy_and_motion": "Na 69%, O 28%"}, {"frequency_cm-1": 187, "symmetry": "A", "area_percent_of_strongest": 3, "kinetic_energy_and_motion": "O 84%; turns BO₃ groups"}, {"frequency_cm-1": 201, "symmetry": "B", "area_percent_of_strongest": 3, "kinetic_energy_and_motion": "O 70%, Na 21%"}, {"frequency_cm-1": 211, "symmetry": "A", "area_percent_of_strongest": 4, "kinetic_energy_and_motion": "Na 87%"}, {"frequency_cm-1": 214, "symmetry": "B", "area_percent_of_strongest": 2, "kinetic_energy_and_motion": "O 66%, Na 16%; shifts BO₃ groups"}, {"frequency_cm-1": 226, "symmetry": "A", "area_percent_of_strongest": 8, "kinetic_energy_and_motion": "O 77%; shifts BO₃ groups"}, {"frequency_cm-1": 233, "symmetry": "B", "area_percent_of_strongest": 4, "kinetic_energy_and_motion": "O 51%, Na 40%"}, {"frequency_cm-1": 234, "symmetry": "A", "area_percent_of_strongest": 8, "kinetic_energy_and_motion": "O 71%; shifts BO₃ groups"}, {"frequency_cm-1": 256, "symmetry": "B", "area_percent_of_strongest": 2, "kinetic_energy_and_motion": "O 76%; shifts BO₃ groups"}, {"frequency_cm-1": 258, "symmetry": "A", "area_percent_of_strongest": 3, "kinetic_energy_and_motion": "O 85%; turns BO₃ groups"}, {"frequency_cm-1": 266, "symmetry": "B", "area_percent_of_strongest": 2, "kinetic_energy_and_motion": "O 78%"}, {"frequency_cm-1": 309, "symmetry": "A", "area_percent_of_strongest": 4, "kinetic_energy_and_motion": "O 84%"}, {"frequency_cm-1": 312, "symmetry": "B", "area_percent_of_strongest": 2, "kinetic_energy_and_motion": "O 95%; turns BO₃ groups"}, {"frequency_cm-1": 338, "symmetry": "A", "area_percent_of_strongest": 2, "kinetic_energy_and_motion": "O 84%"}, {"frequency_cm-1": 357, "symmetry": "B", "area_percent_of_strongest": 1, "kinetic_energy_and_motion": "O 88%; turns BO₃ groups"}, {"frequency_cm-1": 367, "symmetry": "A", "area_percent_of_strongest": 2, "kinetic_energy_and_motion": "O 77%"}, {"frequency_cm-1": 373, "symmetry": "A", "area_percent_of_strongest": 2, "kinetic_energy_and_motion": "O 80%"}, {"frequency_cm-1": 376, "symmetry": "B", "area_percent_of_strongest": 1, "kinetic_energy_and_motion": "O 82%"}, {"frequency_cm-1": 401, "symmetry": "B", "area_percent_of_strongest": "<1", "kinetic_energy_and_motion": "O 74%, B 17%; shifts BO₃ groups"}, {"frequency_cm-1": 409, "symmetry": "B", "area_percent_of_strongest": "<1", "kinetic_energy_and_motion": "O 74%"}, {"frequency_cm-1": 436, "symmetry": "A", "area_percent_of_strongest": 6, "kinetic_energy_and_motion": "O 77%, B 16%; shifts BO₃ groups"}, {"frequency_cm-1": 465, "symmetry": "B", "area_percent_of_strongest": "<1", "kinetic_energy_and_motion": "O 64%, Be 20%, B 16%"}, {"frequency_cm-1": 477, "symmetry": "A", "area_percent_of_strongest": 2, "kinetic_energy_and_motion": "O 73%, Be 21%"}, {"frequency_cm-1": 515, "symmetry": "B", "area_percent_of_strongest": "<1", "kinetic_energy_and_motion": "O 72%, Be 24%"}, {"frequency_cm-1": 527, "symmetry": "B", "area_percent_of_strongest": "<1", "kinetic_energy_and_motion": "Be 63%, O 31%"}, {"frequency_cm-1": 540, "symmetry": "A", "area_percent_of_strongest": "<1", "kinetic_energy_and_motion": "Be 58%, O 35%"}, {"frequency_cm-1": 545, "symmetry": "A", "area_percent_of_strongest": 4, "kinetic_energy_and_motion": "O 59%, Be 36%; bends BO₃ groups"}, {"frequency_cm-1": 588, "symmetry": "A", "area_percent_of_strongest": 3, "kinetic_energy_and_motion": "O 63%, Be 31%; bends BO₃ groups"}, {"frequency_cm-1": 594, "symmetry": "B", "area_percent_of_strongest": "<1", "kinetic_energy_and_motion": "O 67%, Be 22%; bends BO₃ groups"}, {"frequency_cm-1": 616, "symmetry": "B", "area_percent_of_strongest": "<1", "kinetic_energy_and_motion": "O 68%, B 17%"}, {"frequency_cm-1": 630, "symmetry": "B", "area_percent_of_strongest": 6, "kinetic_energy_and_motion": "Be 78%, O 17%; stretches Be–O"}, {"frequency_cm-1": 639, "symmetry": "B", "area_percent_of_strongest": "<1", "kinetic_energy_and_motion": "Be 46%, O 43%; stretches Be–O"}, {"frequency_cm-1": 651, "symmetry": "A", "area_percent_of_strongest": 5, "kinetic_energy_and_motion": "Be 47%, O 40%"}, {"frequency_cm-1": 669, "symmetry": "A", "area_percent_of_strongest": "<1", "kinetic_energy_and_motion": "Be 72%, O 23%; stretches Be–O"}, {"frequency_cm-1": 682, "symmetry": "A", "area_percent_of_strongest": 2, "kinetic_energy_and_motion": "Be 51%, O 42%; stretches Be–O"}, {"frequency_cm-1": 683, "symmetry": "B", "area_percent_of_strongest": "<1", "kinetic_energy_and_motion": "Be 41%, O 36%, B 23%; stretches Be–O"}, {"frequency_cm-1": 693, "symmetry": "A", "area_percent_of_strongest": 1, "kinetic_energy_and_motion": "Be 51%, O 26%, B 23%; stretches Be–O"}, {"frequency_cm-1": 715, "symmetry": "B", "area_percent_of_strongest": "<1", "kinetic_energy_and_motion": "B 56%, O 24%, Be 20%; bends BO₃ groups"}, {"frequency_cm-1": 718, "symmetry": "A", "area_percent_of_strongest": 1, "kinetic_energy_and_motion": "B 63%, O 24%; bends BO₃ groups"}, {"frequency_cm-1": 723, "symmetry": "B", "area_percent_of_strongest": "<1", "kinetic_energy_and_motion": "B 42%, O 32%, Be 26%; bends BO₃ groups"}, {"frequency_cm-1": 728, "symmetry": "A", "area_percent_of_strongest": "<1", "kinetic_energy_and_motion": "O 37%, Be 33%, B 30%; stretches Be–O"}, {"frequency_cm-1": 730, "symmetry": "B", "area_percent_of_strongest": "<1", "kinetic_energy_and_motion": "Be 44%, O 33%, B 24%; stretches Be–O"}, {"frequency_cm-1": 734, "symmetry": "B", "area_percent_of_strongest": "<1", "kinetic_energy_and_motion": "O 51%, B 36%; bends BO₃ groups"}, {"frequency_cm-1": 749, "symmetry": "B", "area_percent_of_strongest": 1, "kinetic_energy_and_motion": "O 70%, Be 15%; bends BO₃ groups"}, {"frequency_cm-1": 755, "symmetry": "A", "area_percent_of_strongest": 8, "kinetic_energy_and_motion": "Be 48%, O 28%, B 24%"}, {"frequency_cm-1": 766, "symmetry": "A", "area_percent_of_strongest": 37, "kinetic_energy_and_motion": "O 55%, Be 43%; stretches Be–O"}, {"frequency_cm-1": 768, "symmetry": "B", "area_percent_of_strongest": 2, "kinetic_energy_and_motion": "Be 54%, O 43%; stretches Be–O"}, {"frequency_cm-1": 784, "symmetry": "A", "area_percent_of_strongest": "<1", "kinetic_energy_and_motion": "O 52%, Be 46%; stretches Be–O"}, {"frequency_cm-1": 786, "symmetry": "B", "area_percent_of_strongest": "<1", "kinetic_energy_and_motion": "O 47%, Be 38%, B 15%; stretches Be–O"}, {"frequency_cm-1": 794, "symmetry": "B", "area_percent_of_strongest": 1, "kinetic_energy_and_motion": "Be 53%, O 45%; stretches Be–O"}, {"frequency_cm-1": 798, "symmetry": "A", "area_percent_of_strongest": 4, "kinetic_energy_and_motion": "O 55%, Be 43%; stretches Be–O"}, {"frequency_cm-1": 815, "symmetry": "B", "area_percent_of_strongest": "<1", "kinetic_energy_and_motion": "Be 57%, O 39%; stretches Be–O"}, {"frequency_cm-1": 821, "symmetry": "A", "area_percent_of_strongest": "<1", "kinetic_energy_and_motion": "O 51%, Be 42%; stretches Be–O"}, {"frequency_cm-1": 841, "symmetry": "B", "area_percent_of_strongest": "<1", "kinetic_energy_and_motion": "Be 62%, O 35%; stretches Be–O"}, {"frequency_cm-1": 882, "symmetry": "A", "area_percent_of_strongest": 2, "kinetic_energy_and_motion": "Be 58%, O 37%; stretches Be–O"}, {"frequency_cm-1": 888, "symmetry": "A", "area_percent_of_strongest": "<1", "kinetic_energy_and_motion": "O 51%, Be 47%; stretches Be–O"}, {"frequency_cm-1": 922, "symmetry": "B", "area_percent_of_strongest": "<1", "kinetic_energy_and_motion": "O 50%, Be 46%; stretches Be–O"}, {"frequency_cm-1": 992, "symmetry": "A", "area_percent_of_strongest": 100, "kinetic_energy_and_motion": "O 97%; stretches B–O symmetrically"}, {"frequency_cm-1": 1043, "symmetry": "A", "area_percent_of_strongest": "<1", "kinetic_energy_and_motion": "O 78%, Be 21%; stretches B–O symmetrically"}, {"frequency_cm-1": 1046, "symmetry": "B", "area_percent_of_strongest": "<1", "kinetic_energy_and_motion": "O 72%, Be 26%; stretches B–O symmetrically"}, {"frequency_cm-1": 1089, "symmetry": "B", "area_percent_of_strongest": "<1", "kinetic_energy_and_motion": "O 57%, Be 29%; stretches B–O"}, {"frequency_cm-1": 1089, "symmetry": "A", "area_percent_of_strongest": 5, "kinetic_energy_and_motion": "O 54%, Be 29%, B 17%; stretches B–O"}, {"frequency_cm-1": 1233, "symmetry": "B", "area_percent_of_strongest": "<1", "kinetic_energy_and_motion": "B 61%, O 37%; stretches B–O antisymmetrically"}, {"frequency_cm-1": 1254, "symmetry": "A", "area_percent_of_strongest": 4, "kinetic_energy_and_motion": "B 59%, O 37%; stretches B–O antisymmetrically"}, {"frequency_cm-1": 1297, "symmetry": "B", "area_percent_of_strongest": "<1", "kinetic_energy_and_motion": "B 74%, O 25%; stretches B–O antisymmetrically"}, {"frequency_cm-1": 1308, "symmetry": "A", "area_percent_of_strongest": "<1", "kinetic_energy_and_motion": "B 73%, O 26%; stretches B–O antisymmetrically"}, {"frequency_cm-1": 1337, "symmetry": "B", "area_percent_of_strongest": "<1", "kinetic_energy_and_motion": "B 73%, O 25%; stretches B–O antisymmetrically"}, {"frequency_cm-1": 1340, "symmetry": "A", "area_percent_of_strongest": "<1", "kinetic_energy_and_motion": "B 73%, O 25%; stretches B–O antisymmetrically"}, {"frequency_cm-1": 1365, "symmetry": "A", "area_percent_of_strongest": "<1", "kinetic_energy_and_motion": "B 70%, O 28%; stretches B–O antisymmetrically"}, {"frequency_cm-1": 1388, "symmetry": "B", "area_percent_of_strongest": "<1", "kinetic_energy_and_motion": "B 70%, O 29%; stretches B–O antisymmetrically"}, {"frequency_cm-1": 1424, "symmetry": "B", "area_percent_of_strongest": "<1", "kinetic_energy_and_motion": "B 69%, O 29%; stretches B–O antisymmetrically"}, {"frequency_cm-1": 1476, "symmetry": "A", "area_percent_of_strongest": 9, "kinetic_energy_and_motion": "B 67%, O 31%; stretches B–O antisymmetrically"}], "optical_modes_by_where_symmetry_allows_them": {"Raman and infrared": "41A + 43B"}, "mean_electronic_permittivity": 2.41}, "ground_state": {"method": "r²SCAN", "program": "dft", "energy_above_hull_meV_per_atom": 7, "magnetic_order": "none"}, "notes_on_the_results": {"notes": ["Its lines under 50 cm⁻¹ aren't counted among the strongest, in the shares or in the efficiencies. They lie close to the laser's own line, and their areas go nearly as the inverse square of an unsure frequency. As calculated, and in percent of the strongest line above 50 cm⁻¹, those areas are 4 at 45, 3 at 45 and 18 at 47 cm⁻¹.", "In the vibration at 992 cm⁻¹, with the largest move of an atom taken as 0.1 Å, the first-order changes of length include +0.01 to +0.10 Å for B–O (1.36 to 1.42 Å long, and changing most at 1.38), −0.08 to +0.03 Å for Be–O (1.53 to 1.67 Å long, and changing most at 1.62), −0.04 to 0.00 Å for Na–O (2.36 to 2.67 Å long, and changing most at 2.54) and −0.01 to +0.03 Å for Cs–O (3.21 to 3.85 Å long, and changing most at 3.85).", "For the three strongest lines above 50 cm⁻¹, the sites with at least 15% of the kinetic energy are: O6 (22%), O7 (22%), O4 (21%) and O2 (21%) in the A line at 992 cm⁻¹; Be3 (25%) and O8 (20%) in the A line at 766 cm⁻¹; Na (39%) and O5 (25%) in the B line at 158 cm⁻¹. An element's sites are numbered in the structure's order."]}, "run_times": {"this_property": ["r²SCAN DFPT Γ-point phonons, permittivity and Born charges with their ground state (29 atoms, 30 k-points, further k-points of its own for the field's response): 57 s on 16 vCPUs (AMD EPYC).", "r²SCAN DFPT Raman tensors and χ⁽²⁾ with their ground state (29 atoms, 12 k-points, 36-point k-mesh for the density and further k-points of its own for the field's response): 88 s on 16 vCPUs (Intel Xeon).", "Together these used 39 vCPU-minutes."]}}